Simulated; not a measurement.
{"formula": "BiO2", "space_group": "Pmc2_1", "property": "electronic permittivity and Born charges", "method": {"name": "HSE06 perturbation theory, with the ions held, on the structure from r²SCAN", "program": "dft", "known_error": "In our tests of HSE06 on 19 crystals without moments, the electronic permittivity was typically 2% from the measured one, and at worst 35% too low."}, "notes": ["The indices and the reflectance, at normal incidence, hold well below the gap and above the vibrations, and the polarisability is by Clausius and Mossotti's relation. A single permittivity is a mean over directions, and the single index and the reflectance follow from the mean electronic permittivity. The principal indices are listed lowest first, and the birefringence is their spread.", "Tensors have x along a and y in the plane of a and b, and a Born tensor is that of the atom at its site's listed position, with a row for each direction of the field. An element's sites are numbered in the structure's order.", "The structure's stability wasn't tested in HSE06.", "The values leave out spin–orbit coupling."], "caution": "Some of these results are doubtful; see the notes after them.", "values": {"electronic_permittivity": 4.99, "refractive_index": 2.23, "principal_refractive_indices": [2.15, 2.155, 2.385], "birefringence": 0.235, "reflectance_below_the_gap": 0.145, "electronic_polarisability_Å3_per_formula_unit": 7.17, "electronic_permittivity_tensor": [[5.69, 0, 0], [0, 4.65, 0], [0, 0, 4.62]], "born_charges_e": [{"site": "Bi1", "mean": 4.54, "tensor": [[6.22, 0, 0], [0, 4.28, 0.32], [0, 0.64, 3.13]]}, {"site": "Bi2", "mean": 4.65, "tensor": [[6.2, 0, 0], [0, 3.79, -0.53], [0, -0.65, 3.98]]}, {"site": "Bi3", "mean": 4.35, "tensor": [[5.15, 0, 0], [0, 4.09, 0.39], [0, 0.16, 3.81]]}, {"site": "Bi4", "mean": 4.51, "tensor": [[5.03, 0, 0], [0, 4.08, -0.27], [0, -0.41, 4.41]]}, {"site": "O1", "mean": -2.33, "tensor": [[-2.69, 0, 0], [0, -3.2, -1.22], [0, -0.72, -1.08]]}, {"site": "O2", "mean": -2.27, "tensor": [[-3.01, 0, 0], [0, -2.35, 0.91], [0, 0.38, -1.45]]}, {"site": "O3", "mean": -2.24, "tensor": [[-3.0, 0, 0], [0, -1.87, -0.48], [0, -1.1, -1.84]]}, {"site": "O4", "mean": -2.34, "tensor": [[-2.48, 0, 0], [0, -0.78, -0.02], [0, 0.73, -3.76]]}, {"site": "O5", "mean": -2.22, "tensor": [[-3.06, 0, 0], [0, -1.03, -0.18], [0, -0.6, -2.56]]}, {"site": "O6", "mean": -2.14, "tensor": [[-2.64, 0, 0], [0, -2.49, -0.77], [0, -0.54, -1.28]]}, {"site": "O7", "mean": -2.16, "tensor": [[-2.75, 0, 0], [0, -1.87, 0.66], [0, 0.92, -1.86]]}, {"site": "O8", "mean": -2.36, "tensor": [[-2.97, 0, 0], [0, -2.63, -0.93], [0, -0.84, -1.49]]}]}, "structure": {"cell": {"a": 3.413, "b": 11.507, "c": 10.723}, "sites": [["Bi", "2a", 0, 0.1807, 0], ["Bi", "2a", 0, 0.3056, 0.4818], ["Bi", "2b", 0.5, 0.0928, 0.6482], ["Bi", "2b", 0.5, 0.399, 0.1583], ["O", "2a", 0, -0.0089, 0.5463], ["O", "2a", 0, 0.2234, 0.6569], ["O", "2a", 0, 0.3621, 1.0216], ["O", "2a", 0, 0.352, 0.2985], ["O", "2b", 0.5, 0.1675, 0.8791], ["O", "2b", 0.5, 0.2077, 0.1286], ["O", "2b", 0.5, 0.1847, 0.4634], ["O", "2b", 0.5, 0.4125, 0.5272]], "relaxed_in": "r²SCAN", "starting_structure": "a calculated one from the Materials Project"}, "ground_state": {"method": "r²SCAN", "program": "dft", "energy_above_hull_meV_per_atom": 136, "magnetic_order": "none"}, "notes_on_the_results": {"notes": ["The field's k-mesh was a little too coarse. So the response is corrected by two thirds of the change that r²SCAN shows from that mesh to a converged one, since HSE06's electronic permittivity changed by about that share in our tests. Uncorrected, its mean is 4.94.", "Where the gap without exact exchange is narrow or closed, as it is here, HSE06's electronic permittivity can be far off. In our test on PbS, as HSE06 relaxed it, it was 24% too low.", "The remaining notes are on the crystal's structure and ground state.", "The crystal's relaxation moved far from the starting structure.", "The crystal lies 136 meV per atom above another structure of this formula, a measured one (COD 9009765) in space group C2/c.", "At its size, the gap in r²SCAN is typically 20 to 40% too narrow, by our tests, and can be under half the real one."]}, "run_times": {"this_property": ["HSE06 single point (24 atoms, 24 k-points): 4.0 min on 16 vCPUs (Intel Xeon).", "HSE06 DFPT permittivity and Born charges with their ground state (24 atoms, 24 k-points): 79 min on 16 vCPUs (AMD EPYC).", "r²SCAN DFPT permittivity and Born charges with their ground state, 2 runs (24 atoms): 1.8 min (24 k-points) and 13 min (81 k-points, 336-point k-mesh for the field's response in a reduced basis) on 16 vCPUs (AMD EPYC).", "Together these used 26 vCPU-hours."]}}